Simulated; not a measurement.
{"formula": "AgInSe2", "space_group": "R3m", "property": "plasma frequency and Fermi velocity", "method": {"name": "r²SCAN+rVV10", "program": "The DFT code and BoltzTraP2 26.3.1", "known_error": "In our tests on 28 metals, its plasma frequencies missed the measured ones by 13% in the median and were mostly too high, most of all in the magnets Fe and FeSn, at 1.7 and 2.6 times the measured."}, "notes": ["BoltzTraP2 interpolated the bands from 4336 irreducible k-points. The sums over the Fermi surface are at 300 K, without spin–orbit coupling. The plasma frequency is Drude's, unscreened. All electrons are taken to have one mean free path λ, which isn't calculated. Correlations that make electrons heavier are left out.", "The remaining notes are on the crystal's structure and ground state.", "r²SCAN+rVV10 puts Cu's and Ag's filled d levels too high, so such a compound's gap is typically 0.6 to 1.1 eV too narrow, and can close."], "caution": "Some of these results are doubtful; see the notes after them.", "values": {"plasma_frequency_eV": 1.14, "rms_fermi_velocity_1e5_m_per_s": 2.68, "resistivity_times_mean_free_path_1e-16_ohm_m2": 115, "lowest_plasma_frequency_eV": 0.64, "highest_plasma_frequency_eV": 1.32, "resistivity_times_mean_free_path_along_best_axis_1e-16_ohm_m2": 86.3, "resistivity_times_mean_free_path_along_worst_axis_1e-16_ohm_m2": 344}, "structure": {"cell": {"a": 4.316, "c": 20.672}, "sites": [["Ag", "3a", 0, 0, 0], ["In", "3a", 0, 0, 0.4814], ["Se", "3a", 0, 0, 0.36], ["Se", "3a", 0, 0, 0.8666]], "relaxed_in": "r²SCAN+rVV10", "starting_structure": "a calculated one from the Alexandria database"}, "ground_state": {"method": "r²SCAN+rVV10", "program": "dft", "energy_above_hull_meV_per_atom": 84, "magnetic_order": "none"}, "notes_on_the_results": {"notes": ["The plasma frequency is 1.32 eV in the ab plane and 0.64 along c, with a root mean square of 1.14. On their own k-mesh, these sums have 0.19 states per eV and atom at the Fermi level.", "The resistivity times λ is 86.3 × 10⁻¹⁶ Ω m² in the ab plane and 344 along c, with a harmonic mean of 115.", "In this method it has few carriers, whose number rests on a slight overlap of the bands, so these figures are only rough.", "The remaining notes are on the crystal's structure and ground state.", "The crystal lies 84 meV per atom above another structure of this formula, a measured one (COD 1509409) in space group I-42d."]}, "run_times": {"this_property": ["r²SCAN+rVV10 single point with band energies, 2 runs (4 atoms, 500 k-points): 15 s (bands at 213 k-points) and 20 s (bands at 98 k-points) on 4 vCPUs (AMD EPYC).", "r²SCAN+rVV10 single point with band energies, 8 runs (4 atoms, 500 k-points): from 8 s (bands at 320 k-points) to 32 s (bands at 2,168 k-points) on 16 vCPUs (AMD EPYC), summing to 2.2 min.", "BoltzTraP2, band interpolation and Boltzmann transport, 4 runs (4 atoms, 3 bands): from 3 s (98 irreducible k-points) to 14 s (1,513 irreducible k-points) on 4 vCPUs (AMD EPYC), summing to 24 s.", "BoltzTraP2, band interpolation and Boltzmann transport (4 atoms, 3 bands, 4,336 irreducible k-points): 68 s on 32 vCPUs (AMD EPYC).", "Together these used 76 vCPU-minutes."]}}